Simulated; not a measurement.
{"formula": "Ag2BeSnSe4", "space_group": "I-42m", "property": "point defect", "of": {"defect": "N on Se's site"}, "method": {"name": "DD-RSH-CAM supercell at one k-point, with the atoms held where r²SCAN+rVV10 left them after a search in PBEsol, and corrected for its size", "program": "VASP 6.6.1, with our DFT code for the band gap and the permittivities, and pydefect 0.10.1 for the correction", "known_error": "Four deep acceptors' levels were 0.4 to 1.2 eV deeper than measured."}, "notes": ["Those differ slightly, which adds to the error of any difference between the runs, and can by itself fail a check.", "Charges from +1 to −1 were calculated, in a supercell of 48 atoms whose images lie 10.8 Å apart. There, at one mean-value k-point, away from Γ, VASP relaxed eight defect structures with PBEsol, and then, with r²SCAN+rVV10, the best at each charge that the defect held. A relaxation stops, often at its first step in the second functional, once it is predicted to gain under 4 meV more in the first or 8 meV in the second, and that gain is counted. One that runs out of steps may have up to 50 meV left. The size correction (after Kumagai and Oba) uses a static permittivity of 9.5 to 12.0 by axis, from our DFT code's perturbation theory with r²SCAN. That functional gives this crystal a direct gap of only 0.19 eV, so the permittivity is a rough one, from a coarse k-mesh that avoids the points of high symmetry.", "Only the nearest neighbours are listed, so longer bonds may be left out.", "The remaining notes are on the crystal's structure and ground state.", "The ground state's two gaps alone don't show whether spin–orbit coupling has inverted the bands.", "r²SCAN+rVV10 puts Cu's and Ag's filled d levels too high, so such a compound's gap is typically 0.6 to 1.1 eV too narrow, and can close."], "caution": "Some of these results are doubtful; see the notes after them.", "structure": {"cell": {"a": 5.52, "c": 12.643}, "sites": [["Ag", "4d", 0, 0.5, 0.25], ["Be", "2a", 0, 0, 0], ["Sn", "2b", 0, 0, 0.5], ["Se", "8i", 0.2254, 0.2254, 0.1116]], "relaxed_in": "r²SCAN+rVV10", "starting_structure": "a calculated one, made by putting other elements into a structure from the Materials Project or the Crystallography Open Database and relaxing it with the learned potential PET-OMat"}, "values": {"host_band_gap_eV": 0.9, "stable_charges": [0, -1], "transition_levels": [{"charges": "0/-1", "above_valence_band_eV": null, "below_conduction_band_eV": null}]}, "ground_state": {"method": "r²SCAN+rVV10", "program": "our DFT code", "energy_above_hull_meV_per_atom": 54, "magnetic_order": "none"}, "notes_on_the_results": {"notes": ["VASP then ran DD-RSH-CAM on two of the defect's structures and on the perfect cell, with the atoms held. Those are the states that were stable in r²SCAN or might become so, and the hybrid hasn't tested any other charge. The valence-band top is the perfect cell's highest level, moved by r²SCAN's step from its k-point to the true top, and the gap of 0.9 eV is DD-RSH-CAM's by our DFT code. These values leave out spin–orbit coupling, which narrows the ground state's gap by 0.06 eV. DD-RSH-CAM's share of exact exchange falls from 100% at short range to 10% at long range, which is the inverse of the crystal's electronic permittivity, and is half way between at 0.4 Å.", "A carrier that is widely spread in r²SCAN isn't shown to be localised in the hybrid. In so small a cell its exchange with itself and the size correction then make its level too deep, so that isn't settled. In our tests such acceptors came out 0.15 to 0.35 eV deeper than measured.", "As the Fermi level rises through the gap, the defect's charge goes from 0 to −1. (0/−1) isn't settled, and came out 0.30 eV above the valence-band top and 0.61 eV below the conduction-band bottom. No positive state was found to be stable in the gap.", "Counting from the valence-band top, the study from r²SCAN+rVV10's energies, in HSE06's gap of 0.7 eV, has (0/−1) shallow, about 0.05 eV from the valence-band top by a hydrogen-like model.", "At a charge of −1, it has 1 Be at 1.60 Å, 1 Sn at 2.02 Å and 2 Ag at 2.25 Å, where Se had 1 Be at 2.26 Å, 1 Sn at 2.57 Å and 2 Ag at 2.63 Å, and lies 0.3 Å off the site. At a charge of 0, with one unpaired electron and 37% of the atoms' spin on one N, it has 1 Be at 1.62 Å, 1 Sn at 2.03 Å and 2 Ag at 2.23 Å, where Se had 1 Be at 2.26 Å, 1 Sn at 2.57 Å and 2 Ag at 2.63 Å, and lies 0.3 Å off the site.", "At a charge of 0, DD-RSH-CAM leaves a force of 0.9 eV/Å, net of any in the perfect cell, on an atom, so that state might gain up to some tenths of an eV by relaxing."]}, "run_times": {"this_property": ["Our DFT code, r²SCAN DFPT permittivity and Born charges with their ground state (8 atoms, 200 k-points, 600-point k-mesh for the density and further k-points of its own for the field's response): 4.6 min on 4 vCPUs (Intel Xeon Platinum 8375C).", "Our DFT code, RPA@r²SCAN dielectric matrix at one q-point with its ground state (8 atoms, 4 k-points, 804 empty bands, 150 eV screening cutoff): 25 s on 16 vCPUs (Intel Xeon).", "Our DFT code, DD-RSH-CAM single point, 2 runs (8 atoms, 75 k-points): 47 to 83 s each on 16 vCPUs (AMD EPYC).", "Our DFT code, DD-RSH-CAM's screened stand-in single point with band energies, 2 runs (8 atoms, 75 k-points): 35 s (bands at 3 k-points) and 55 s (bands at 1 k-point) on 16 vCPUs.", "Our DFT code, r²SCAN single point, 2 runs (8 atoms): 7 s (75 k-points) and 14 s (200 k-points) on 4 vCPUs (AMD EPYC).", "Our DFT code, r²SCAN single point with band energies, 3 runs (8 atoms, 147 k-points): from 9 s (bands at 3 k-points) to 18 s (bands at 70 k-points) on 4 vCPUs (AMD EPYC), summing to 37 s.", "Our DFT code, HSE06 single point with band energies, 2 runs (8 atoms, 75 k-points): 51 s (bands at 1 k-point) and 80 s (bands at 3 k-points) on 16 vCPUs (AMD EPYC).", "Our DFT code, HSE06 single point (8 atoms, 75 k-points): 19 s on 16 vCPUs (AMD EPYC).", "Our DFT code, r²SCAN single point with band energies (8 atoms, 147 k-points, bands at 4 k-points): 10 s on 4 vCPUs (Intel Xeon 6975P-C).", "Our DFT code, r²SCAN DFPT permittivity and Born charges with their ground state (8 atoms, 75 k-points): 32 min on 4 vCPUs (Intel Xeon Platinum 8124M).", "Our DFT code, r²SCAN DFPT Γ-point phonons with their ground state (8 atoms, 75 k-points): 54 min on 4 vCPUs (Intel Xeon 6975P-C).", "pydefect, finite-size charge corrections, 8 runs: 2 to 3 s each on 4 vCPUs (AMD EPYC), summing to 17 s.", "Its runs, timed or not, include those on the perfect crystal, and the semilocal search for the defect's structures."]}}